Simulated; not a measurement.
{"formula": "Fe2AlSi", "space_group": "P4/mmm", "property": "magnetocrystalline anisotropy and orbital moments", "method": {"name": "r²SCAN with spin–orbit coupling, in the projected form, by second variation, summed by tetrahedra", "program": "dft", "known_error": "On 20 ferromagnetic metals in our tests, given their measured structures and orders, it had the measured easy direction for 16 and the anisotropy constant within a factor of two for 10, but another order can reverse its sign. r²SCAN has no unique form for spins that can tilt. On 60 random magnets with small cells, in the DFT code but with smearing, older PAW data and coarser k-meshes, the spin–orbit part in its multicollinear form, which we trust less, differed from the projected form's by a median of 21%, and had the other sign for 6. In the projected form, second variation came within 10% of self-consistent runs for 56 of the 58 of those that had both."}, "notes": ["The anisotropy is for 0 K, and includes the dipolar energy. We haven't tested the orbital moments against measurements.", "The remaining notes are on the crystal's structure and ground state.", "r²SCAN puts the magnetic metals Cr, Fe and Co too low in energy beside many of their compounds, so one that has been made can seem unstable, most of all where that element is among its competing phases."], "caution": "Some of these results are doubtful; see the notes after them.", "values": {"anisotropy_constant_MJ_per_m3": -0.023, "anisotropy_energy_meV_per_magnetic_atom": -0.003, "easy_plane_at_right_angles_to": "c", "direction_is_clear_of_the_k_point_error": false, "spin_magnetisation_T": 0.12, "orbital_moments_μB": {"spins along c": {"Fe": 0.014}, "spins along a": {"Fe": 0.015}}}, "structure": {"cell": {"a": 2.779, "c": 5.578}, "sites": [["Fe", "2g", 0, 0, 0.2659], ["Al", "1c", 0.5, 0.5, 0], ["Si", "1d", 0.5, 0.5, 0.5]], "relaxed_in": "r²SCAN", "starting_structure": "a calculated one from the Alexandria database"}, "ground_state": {"method": "r²SCAN", "program": "dft", "energy_above_hull_meV_per_atom": 28, "magnetic_order": "ferromagnetic", "kind_of_order_is_decided_in_this_method": false}, "notes_on_the_results": {"notes": ["Spin–orbit coupling is added to the collinear state by second variation. In r²SCAN the spin moments within atomic spheres are Fe 0.24 μB.", "The spins come out lying in the plane at right angles to c. Along c they cost 0.0030 meV per magnetic atom more, so K = −0.0227 MJ/m³, to within about 0.0352 from the k-points and how they are summed. K is too near its error, so which direction is easier isn't settled.", "In meV per magnetic atom, the energy along a less that along c is made of +0.0027 from spin–orbit coupling in second variation with smearing, −0.0058 from removing the smearing and +0.0000 from the dipolar fields between the atoms (without a sample's shape). Half the change in each element's spin–orbit energy is Fe +0.0024, Al +0.0002, Si +0.0001. That splits what two elements cause together equally between them, and would add up to the first part if second order were exact. The shares leave out what removing the smearing adds, so they are at best a rough guide to which element causes the anisotropy.", "Orbital moments are means over a site's atoms, projected on orthogonalised (Löwdin) atomic orbitals, in second variation, and positive where parallel to the atom's spin.", "The anisotropy field 2|K|/M would be 0.49 T, but no field, magnetic hardness or energy product is given as a value, since K's sign isn't settled.", "The dipolar part is summed over the spin density of the run without spin–orbit coupling. It leaves out each atom's field on itself, taking an atom to be all the points that lie nearest to it.", "In its projected form, r²SCAN sees the spin density only along the direction that is being tested, so a tilt of the spins away from that direction has no exchange field.", "The finest k-mesh has 9,464 points. The directions' energies are summed on it by tetrahedra, which have no smearing but converge more slowly with the k-mesh. The density, the spin and orbital moments and the elements' shares have a Gaussian smearing of 0.1 eV. The PAW data and the cutoff, of 561 eV, are the defaults of the DFT code.", "The remaining notes are on the crystal's structure and ground state.", "The magnetic order is undecided, since the lowest states are too close to rank with confidence. DFT often gives a metal weak moments that the real one lacks, so this one's may not be real."]}, "run_times": {"this_property": ["r²SCAN single point (4 atoms, 1,183 k-points, spin-polarised): 7 s on 4 vCPUs (Intel Xeon).", "NumPy and SciPy, dipolar sum over the spin density: 1 s on 4 vCPUs (Intel Xeon).", "r²SCAN single point with force-theorem magnetic anisotropy, continued from the converged state (4 atoms, 1,183 k-points, 9,464-point k-mesh for the non-self-consistent bands, spin-polarised): 49 s on 4 vCPUs (Intel Xeon).", "Together these used 3.8 vCPU-minutes."]}}